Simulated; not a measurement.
{"formula": "Ca3La2Ir3O14", "space_group": "C2/m", "property": "Mössbauer parameters", "of": {"nucleus": "193Ir"}, "method": {"name": "r²SCAN", "program": "dft", "known_error": "These runs use the DFT code's usual PAW data, as the ground state did."}, "notes": ["The hyperfine field rests on the calculated magnetic order, leaves out its orbital and dipolar parts, which can be as large, and isn't given as a value. It has hardly been tested at this nucleus, and may be several times off.", "Spin–orbit coupling is left out, which can move the gradients at and beside Ir. In our tests it moved some heavy elements' by next to nothing, and Bi's in Bi₂Se₃ by over half.", "The gradients are those of the magnetic state, whose order, uneven filling of the orbitals or slight distortion can give a site a gradient or an asymmetry that the structure's symmetry forbids.", "The gradient at Ir depends on how its open d shell is filled, which spin–orbit coupling, left out here, can change. In our tests on four salts of Fe with nearly degenerate d orbitals, the splittings were mostly 1.6 to 3 times too large.", "The remaining notes are on the crystal's structure and ground state.", "Without a U, r²SCAN can turn an insulating oxide or halide with moments into a metal.", "The magnetic orders were compared without spin–orbit coupling, which is strong on Ir, and can change which is lowest.", "r²SCAN can give a metal moments that are too large, or that the real one lacks, and can choose the wrong order."], "structure": {"cell": {"a": 12.807, "b": 7.485, "c": 7.398, "beta": 124.96}, "sites": [["Ca", "2a", 0, 0, 0], ["Ca", "2b", 0, 0.5, 0], ["Ca", "2c", 0, 0, 0.5], ["La", "4e", 0.25, 0.25, 0], ["Ir", "2d", 0, 0.5, 0.5], ["Ir", "4f", 0.25, 0.25, 0.5], ["O", "4i", 0.1204, 0, 0.8661], ["O", "4i", 0.1939, 0, 0.4701], ["O", "4i", 0.4082, 0, 0.1854], ["O", "8j", 0.1126, 0.2959, 0.542], ["O", "8j", 0.1365, 0.2671, 0.1882]], "relaxed_in": "r²SCAN", "starting_structure": "a guess, made by putting other elements into another crystal's structure, and relaxing or resizing it with learned potentials"}, "values": {"sites": {"Ir1": {"isomer_shift_mm_per_s": -0.12, "quadrupole_splitting_mm_per_s": 1.62, "Vzz_1e21_V_per_m2": 10.5, "asymmetry": 0.04, "Vzz_axis": "at 33° to its shortest bond (to O)", "contact_hyperfine_field_T": null}, "Ir2": {"isomer_shift_mm_per_s": 0.21, "quadrupole_splitting_mm_per_s": -2.17, "Vzz_1e21_V_per_m2": -14.0, "asymmetry": 0.09, "Vzz_axis": "towards a neighbouring O", "contact_hyperfine_field_T": null}}, "mean_isomer_shift_mm_per_s": 0.1}, "ground_state": {"method": "r²SCAN", "program": "dft", "energy_above_hull_meV_per_atom": 0, "magnetic_order": "antiferromagnetic"}, "notes_on_the_results": {"notes": ["The parameters are for atoms at rest. Velocities are for the γ ray of 73 keV. The splitting has the sign of eQVzz, for the ground level's tabulated quadrupole moment Q of +751 mb (Stone, IAEA, INDC(NDS)-0833, 2021). A site's number counts its element's sites in the structure's order.", "At Ir1 the calculation gives a contact hyperfine field of size 61.3 T.", "At Ir2 the calculation gives a contact hyperfine field of size 65.3 T.", "By Löwdin's projections in the DFT code, Ir1's d orbitals hold 6.73 electrons, and dxy + dx²−y² − (dxz + dyz)/2 − dz² is +0.35, with z along the axis of Vzz; Ir2's d orbitals hold 6.63 electrons, and dxy + dx²−y² − (dxz + dyz)/2 − dz² is +0.21, with z along the axis of Vzz. These counts move charge from anions to cations, so they compare only between sites with like neighbours, and to about 0.03 electron. A positive imbalance makes Vzz more positive, but uneven p orbitals, which aren't counted, often outweigh it.", "The isomer shift is against Ir metal, from the density at the nucleus by a straight line that is fitted to the measured shifts of 7 sites. So few sites make the known error itself unsure, and five of them are complex ions, which we calculated in salts of our own choice.", "The remaining notes are on the crystal's structure and ground state.", "Spin–orbit coupling takes the ground state's density of states at the Fermi level from 0.07 to 0.17 per eV per atom."]}, "run_times": {"this_property": ["r²SCAN single point with electric field gradients (44 atoms, 192 k-points, spin-polarised): 4.5 min on 16 vCPUs (Intel Xeon).", "r²SCAN single point with electric field gradients on a coarser k-mesh as a check (44 atoms, 98 k-points, spin-polarised): 92 s on 16 vCPUs (Intel Xeon).", "r²SCAN single point (44 atoms, 160 k-points, spin-polarised): 3.9 min on 16 vCPUs (AMD EPYC).", "Together these used 2.7 vCPU-hours."]}}